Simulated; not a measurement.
{"formula": "Sb2Te3", "space_group": "Fdd2", "property": "band gap", "method": {"name": "HSE06, without phonons or spin–orbit coupling, but for the values that name the coupling", "program": "dft", "known_error": "In our tests on 27 semiconductors to which it gave under 1 eV, HSE06 missed the measured gap by 0.2 eV on average."}, "notes": ["HSE06's band edges were sought on its k-mesh, at points where the ground state's bands lie at or near their edges, and where its own levels pointed to a narrower gap. So a place that symmetry doesn't fix is usually taken from those bands, and is only rough.", "The change that spin–orbit coupling makes to the gap is from HSE06 made self-consistent with it.", "In our tests on 16 gaps under 4 eV, HSE06 with the coupling was 0.2 eV narrower than measured on average, and it can be 1 eV narrower in an ionic crystal.", "Coordinates of k are in the reciprocal axes of the conventional cell."], "caution": "Some of these results are doubtful; see the notes after them.", "values": {"band_gap_eV": 0.21, "gap_type": "indirect", "valence_top_at": "near k = (0, 0.58, 0.08)", "conduction_bottom_at": "near k = (0.93, 0.14, 0.15)", "least_direct_gap_eV": 0.34, "least_direct_gap_at": "near k = (0.92, 0.01, 0)", "band_gap_with_spin_orbit_eV": 0.0}, "measured": ["Measured on Sb2Te3 (phase not stated): band gap 0.3 eV (approximate value, p-type).", "Measured on Sb2Te3 (rhombohedral, R-3m): band gap 0.3 eV.", "Measured on Sb2Te3 (tetradymite, R-3m): band gap 0.3 eV (298 K)."], "structure": {"cell": {"a": 13.373, "b": 13.768, "c": 7.26}, "sites": [["Sb", "16b", 0.0547, 0.1264, 0], ["Te", "8a", 0, 0, 0.6587], ["Te", "16b", 0.1051, 0.2001, 0.3895]], "relaxed_in": "r²SCAN+rVV10", "starting_structure": "a calculated one from the Alexandria database"}, "ground_state": {"method": "r²SCAN+rVV10", "program": "dft", "energy_above_hull_meV_per_atom": 92, "band_gap_eV": 0.0, "band_gap_with_spin_orbit_eV": 0.0, "magnetic_order": "none"}, "notes_on_the_results": {"notes": ["With the coupling, any gap is under 0.05 eV.", "The remaining notes are on the crystal's structure and ground state.", "The crystal lies 92 meV per atom above another structure of this formula, a measured one (COD 9007590) in space group R-3m, whose strongest bonds, judged by their lengths, form layers.", "The ground state's bands, in r²SCAN+rVV10, touch or overlap only slightly, and that functional can close a real gap.", "Spin–orbit coupling takes the ground state's density of states at the Fermi level from 0.04 to 0.07 per eV per atom."]}, "run_times": {"this_property": ["HSE06 single point with band energies, 9 runs (10 atoms): from 37 s (3×3×3 k-mesh, bands at 12 k-points) to 63 s (3×3×3 k-mesh, bands at 17 k-points) on 16 vCPUs (AMD EPYC), summing to 7.8 min.", "HSE06+SOC single point with band energies (10 atoms, 3×3×3 k-mesh, bands at 3 k-points): 2.9 min on 32 vCPUs (AMD EPYC).", "Together these used 3.6 vCPU-hours."]}}